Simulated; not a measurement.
{"formula": "Ca2AgZn3Al4", "space_group": "P-4m2", "property": "electric field gradients and quadrupole couplings", "method": {"name": "r²SCAN", "program": "dft", "known_error": "In our tests on 74 crystals, 83 quadrupole couplings of various elements lay typically 10% from the measured ones, and within 25% four times in five, though small ones can be far off."}, "notes": ["The gradients are for atoms at rest. Vzz is the tensor's principal value of largest size. A coupling is the size of eQVzz/h, for the isotope's tabulated quadrupole moment Q (Stone, IAEA, INDC(NDS)-0833, 2021). A site's number counts its element's sites in the structure's order."], "caution": "Some of these results are doubtful; see the notes after them.", "values": {"sites": {"Ca": {"Vzz_1e21_V_per_m2": 1.01, "asymmetry": 0.27, "isotope": "43Ca", "quadrupole_coupling_size_MHz": 0.997, "highest_NQR_line_MHz": 0.212}, "Ag": {"Vzz_1e21_V_per_m2": -2.42, "asymmetry": 0.0}, "Zn1": {"Vzz_1e21_V_per_m2": -1.79, "asymmetry": 0.0, "isotope": "67Zn", "quadrupole_coupling_size_MHz": 5.28, "highest_NQR_line_MHz": 1.58}, "Zn2": {"Vzz_1e21_V_per_m2": -1.36, "asymmetry": 0.09, "isotope": "67Zn", "quadrupole_coupling_size_MHz": 4.01, "highest_NQR_line_MHz": 1.2}, "Al1": {"Vzz_1e21_V_per_m2": -0.88, "asymmetry": 0.0, "Vzz_axis": "along c", "isotope": "27Al", "quadrupole_coupling_size_MHz": 3.14, "highest_NQR_line_MHz": 0.941}, "Al2": {"Vzz_1e21_V_per_m2": -0.81, "asymmetry": 0.0, "Vzz_axis": "along c", "isotope": "27Al", "quadrupole_coupling_size_MHz": 2.88, "highest_NQR_line_MHz": 0.863}, "Al3": {"Vzz_1e21_V_per_m2": -0.53, "asymmetry": 0.21, "Vzz_axis": "along c (towards a neighbouring Zn)", "isotope": "27Al", "quadrupole_coupling_size_MHz": 1.89, "highest_NQR_line_MHz": 0.562}}}, "structure": {"cell": {"a": 4.202, "c": 11.061}, "sites": [["Ca", "2g", 0, 0.5, 0.2517], ["Ag", "1a", 0, 0, 0], ["Zn", "1b", 0.5, 0.5, 0], ["Zn", "2g", 0, 0.5, 0.6378], ["Al", "1c", 0.5, 0.5, 0.5], ["Al", "1d", 0, 0, 0.5], ["Al", "2g", 0, 0.5, 0.864]], "relaxed_in": "r²SCAN", "starting_structure": "a calculated one from the Alexandria database"}, "ground_state": {"method": "r²SCAN", "program": "dft", "energy_above_hull_meV_per_atom": 49, "magnetic_order": "none"}, "notes_on_the_results": {"notes": ["By Löwdin's projections, Al1's p orbital along the axis of Vzz holds 1.06 electrons, and the two across it 0.83 each on average; Al2's p orbital along the axis of Vzz holds 1.05 electrons, and the two across it 0.83 each on average; Al3's p orbital along the axis of Vzz holds 0.98 electrons, and the two across it 0.96 each on average. These counts move charge from anions to cations, so they compare only between sites with like neighbours, and to about 0.03 electron. In our tests such counts followed large changes of a gradient, but not always those of about 10%.", "At Ca, Ag, Zn1 and Zn2, a coarser mesh of k-points may change the gradient by up to a quarter, or by 0.04 × 10²¹ V/m² where it is small."]}, "run_times": {"this_property": ["r²SCAN single point with electric field gradients (10 atoms, 1,960 k-points): 20 s on 16 vCPUs (AMD EPYC).", "r²SCAN single point with electric field gradients (10 atoms, 968 k-points): 36 s on 4 vCPUs (AMD EPYC).", "r²SCAN single point (10 atoms, 432 k-points): 24 s on 4 vCPUs (AMD EPYC).", "Together these used 9.3 vCPU-minutes."]}}